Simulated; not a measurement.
{"formula": "Ba4Sn3O10", "space_group": "I4/mmm", "property": "point defect", "of": {"defect": "Ba vacancy", "site": ["Ba", "4e", 0, 0, 0.2969]}, "method": {"name": "HSE06 supercell at one k-point, with the atoms held where r²SCAN left them after a search in PBEsol, and corrected for its size", "program": "VASP 6.6.1, with our DFT code for the band gap and the permittivities, and pydefect 0.10.1 for the correction", "known_error": "This sort of defect wasn't checked systematically, but donors' levels deeper than 0.1 eV were 0.3 eV from measured ones on average, and anion vacancies' 0.5 eV; it binds localised holes less deeply than our study in r²SCAN, by up to 2 eV in the widest gaps."}, "notes": ["Only the nearest neighbours are listed, so longer bonds may be left out.", "The remaining notes are on the crystal's structure and ground state.", "The gap of an oxide of Zn, Cd, In or tetravalent Sn in r²SCAN is often half the real one."], "caution": "Some of these results are doubtful; see the notes after them.", "values": {"host_band_gap_eV": 3.13, "stable_charges": [2, -1, -2], "further_charges_may_be_stable": true, "transition_levels": [{"charges": "+2/-1", "above_valence_band_eV": 0.52, "below_conduction_band_eV": 2.61}, {"charges": "-1/-2", "above_valence_band_eV": 0.78, "below_conduction_band_eV": 2.35}]}, "structure": {"cell": {"a": 4.143, "c": 29.83}, "sites": [["Ba", "4e", 0, 0, 0.2969], ["Ba", "4e", 0, 0, 0.4313], ["Sn", "2a", 0, 0, 0], ["Sn", "4e", 0, 0, 0.1387], ["O", "4c", 0, 0.5, 0], ["O", "4e", 0, 0, 0.0692], ["O", "4e", 0, 0, 0.2078], ["O", "8g", 0, 0.5, 0.1379]], "relaxed_in": "r²SCAN", "starting_structure": "a calculated one from the Alexandria database"}, "ground_state": {"method": "r²SCAN", "program": "our DFT code", "energy_above_hull_meV_per_atom": 0, "magnetic_order": "none"}, "notes_on_the_results": {"notes": ["Charges from +2 to −2 were calculated, in a supercell of 85 atoms whose images lie 9.3 Å apart. There, at one mean-value k-point, away from Γ, VASP relaxed 28 defect structures with PBEsol, and then, with r²SCAN, the best at each charge that the defect held. A relaxation stops, often at its first step in the second functional, once it is predicted to gain under 4 meV more in the first or 8 meV in the second, and that gain is counted. One that runs out of steps may have up to 50 meV left. The size correction (after Kumagai and Oba) uses a static permittivity of 14.9 to 18.6 by axis. Of two sites it is on the one that is lowest at a charge of −2, by 0.54 eV in PBEsol. Its other charges were started only there, and on another site its levels may differ.", "VASP then ran HSE06 on five of the defect's structures and on the perfect cell, with the atoms held. Those are the states that were stable in r²SCAN or might become so, and the hybrid hasn't tested any other charge. The valence-band top is the perfect cell's highest level, moved by r²SCAN's step from its k-point to the true top, and the gap of 3.1 eV is HSE06's by our DFT code. These values leave out spin–orbit coupling, which hardly changes the ground state's gap.", "As the Fermi level rises through the gap, the defect's charge goes from +2 to −1, then −2. (+2/−1) lies 0.52 eV above the valence-band top and 2.61 eV below the conduction-band bottom. It takes more than one electron at once (negative U), and there the charge +1 lies 2.14 eV higher and 0 lies 0.07 eV higher. (−1/−2) lies 0.78 eV above the valence-band top and 2.35 eV below the conduction-band bottom.", "Counting from the valence-band top, the study from r²SCAN's energies, in the same gap, has (+2/−1) unsettled at 0.34 eV; (−1/−2) at 1.05 eV. That study's energy at a charge of −1 isn't plain r²SCAN's, whose self-interaction tends to spread a carrier. The trapped hole's energy is taken from its orbital, as calculated in the same structure without that carrier.", "At a charge of −2, its 9 nearest O (at first 2.66 to 2.93 Å away) move about 0.15 Å outwards. At a charge of −1, with one unpaired electron and 79% of the atoms' spin on one O, its 9 nearest O (at first 2.66 to 2.93 Å away) move about 0.15 Å outwards. At a charge of +2, one O atom nearby moves 2.2 Å towards the site, and then has 2 O at 1.47 Å.", "At a charge of +2, HSE06 leaves a force of 1.1 eV/Å, net of any in the perfect cell, on an atom, so that state might gain up to some tenths of an eV by relaxing. With self-interaction taken out, the study in r²SCAN traps a hole 1.05 eV from the valence-band top, at a charge of −1. Methods can differ by half an eV or more on such a carrier, even on one structure.", "At a charge of +2 at least one starting structure didn't settle, or rearranged the whole cell, and is left out. At a charge of 0 or above, the vacancy's holes can bond the anions around it in many ways. So further starting structures brought those anions together, or moved one towards the empty site. The most promising new structures, if any, were also relaxed in r²SCAN, and count where it finds them clearly lower. A still lower one isn't ruled out.", "The study in r²SCAN has these doubts, which the hybrid hasn't tested. With the Fermi level at the valence-band top, Sn on Ba's site and a distant vacancy of Sn together cost 1.2 eV less, so there this vacancy may turn into such a pair.", "HSE06 often makes so wide a gap too narrow, by a few tenths of an eV or, in the widest, by over 2 eV, so levels may lie further from one edge or both than is given, and one just inside the true gap may be missed."]}, "run_times": {"this_property": ["Our DFT code, r²SCAN single point (17 atoms, 49 k-points): 8 s on 4 vCPUs (AMD EPYC).", "Our DFT code, HSE06 single point with band energies (17 atoms, 49 k-points, bands at 2 k-points): 71 s on 16 vCPUs (AMD EPYC).", "Our DFT code, r²SCAN single point with band energies (17 atoms, 81 k-points, bands at 4 k-points): 13 s on 4 vCPUs (AMD EPYC).", "Our DFT code, r²SCAN DFPT Γ-point phonons, permittivity and Born charges with their ground state (17 atoms, 81 k-points, further k-points of its own for the field's response): 46 s on 16 vCPUs (AMD EPYC).", "pydefect, finite-size charge corrections, 34 runs: 2 to 6 s each on 4 vCPUs (AMD EPYC), summing to 91 s.", "Its runs, timed or not, include those on the perfect crystal, and the semilocal search for the defect's structures."]}}